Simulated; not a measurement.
{"material": "amorphous SiO₂", "defect": "Mn in place of Si", "method": "These results are calculated by density functional theory, in the hybrid HSE06 unless a key names another functional. The film is modelled by 6 periodic cells, with no surface, which were chosen from 12 for a low energy, a wide gap and few dangling bonds. First the learned potential PET-MAD-S 1.6 quenched them from the melt at about 80 K/ps, with springs to keep hot anions from pairing. r²SCAN then aged each by keeping whichever of over 100 local disturbances lowered it, and r²SCAN+rVV10 relaxed it to zero stress. Plain r²SCAN then relaxed its atoms once more. Each site is a random Si atom of a cell. The film only relaxes about the defect, and isn't melted or annealed with it, so an impurity that was there during growth may be bonded otherwise. Our plane-wave PAW DFT code relaxed each charge at fixed volume and spin, first in r²SCAN (500 eV) from distorted starts and from the neighbouring charges' structures, and then in HSE06 (450 eV) from the best of those, at the k-point (¼, ¼, ¼), with Γ too for the band edges. Spin–orbit coupling and zero-point motion are left out. Charged cells have Kumagai and Oba's correction, and vertical levels that of Gake et al., both in our own code, with the film's dielectric constants from perturbation theory in r²SCAN, at Γ in one to three of its cells.", "known_error": "In our tests, mostly on vacancies, H and main-group guests in oxides and nitrides, a site's thermodynamic level in HSE06 moved by 0.05 eV in VASP at the same structures (root mean square), by 0.2 in a cell four times as large, and by 0.2 with 60% more starts, which moved a mean of six sites by 0.1. Most hardly moved, and a few by 1 eV or more. Those starts moved HSE06's vertical levels by 0.4 eV, and formation energies in both HSE06 and r²SCAN by 0.2, apart from two sites in Si₃N₄. Where we compared them, HSE06's gaps of such cells lay from about 1.5 eV under measured ones (SiO₂ and AlN) to about 1 over (Nb₂O₅), so whether a level near an edge is in a real film's gap isn't settled.", "check_against_measurements": "In HSE06, eleven vertical levels in amorphous oxides were 0.9 eV from measured absorption, photoemission and detrapping energies (root mean square), which misses our bar of 0.6, though an absorption also has the attraction that these leave out. The error in a change was 1.2 eV, against 2.1 for predicting none. HSE06's thermodynamic levels in two silicate glasses failed against redox potentials in melts: under 80% of pairs were in order, and changes were worse than predicting none. A melt compensates each charge and these cells don't, and the errors follow the defect's charge, by about 1 eV for each unit.", "warnings": ["Some of these results are doubtful; see the notes after them."], "definitions": "A level is the Fermi level at which two relaxed charges are equal in energy, whatever barrier lies between them. A vertical level keeps the atoms of its first charge, and has no attraction between electron and hole. Each method's edges are its own highest filled and lowest empty levels of the same cell with nothing added. They can be tail states, and they and the film's own traps can lie on the miscoordinated atoms that a fast quench leaves. U is the level at which a charge gains an electron less that at which it loses one. It is given only at sites where every carrier is on or beside the defect, and the spin on the Mn changes in both steps with no bond between anions made or broken, so its mean needn't be the difference of the mean levels. A carrier counts as spread if under about half of it lies in a sphere of 15 atoms' volume. So small a cell can't hold a shallow, hydrogen-like state. A state with no unpaired electron is spin-restricted. Each method has its own state of each charge, which is the lowest that it found, except that one with a spread carrier has to be 0.7 eV lower to count, and one with a carrier trapped elsewhere 0.5 eV. Charges that weren't tried can be lower, as the film itself can trap further carriers. A bond is any contact within 0.45 Å of the covalent radii's sum that no third atom bridges at over 80°. Formation energies have the Fermi level at the method's own valence edge, and exchange atoms with δ-Mn and Si. They leave out what the glass itself gained, where undoing the defect shows a gain. If the Mn held all the change, its formal valence would be the charge plus 4. An atom's spin or share is that in its Voronoi cell.", "charges_tried": ["+1", "0", "−1", "−2"], "site": "5 of 6", "place_angstrom": [7.87, 1.35, 2.16], "bonds_of_the_Si_that_was_there_in_r2scan": "O at 1.61, O at 1.62, O at 1.62, O at 1.64 Å", "the_host_cells_atoms_by_number_of_bonds_in_r2scan": {"O": {"2": 72}, "Si": {"4": 36}}, "structure_before_relaxing_made_from_the_r2scan_host": {"lattice_angstrom": [[11.877, -0.06, -0.297], [-0.068, 11.385, -0.465], [-0.317, -0.476, 11.243]], "positions_angstrom": {"O1": [5.76, 6.25, 10.24], "O2": [6.48, -0.36, 7.38], "O3": [9.84, 4.15, 0.96], "O4": [4.8, 6.81, 7.69], "O5": [5.25, 3.54, -0.12], "O6": [11.4, 9.49, 7.95], "O7": [1.22, 1.02, 10.57], "O8": [0.94, 4.47, 8.99], "O9": [3.06, 2.71, 9.34], "O10": [4.76, 6.53, 3.7], "O11": [6.75, 5.13, 1.15], "O12": [8.39, 1.08, 6.36], "O13": [3.46, 5.29, 9.33], "O14": [11.2, 0.19, 5.59], "O15": [4.84, 10.05, 8.8], "O16": [8.43, 9.53, -0.23], "O17": [0.31, 7.93, 6.27], "O18": [10.52, 5.15, 7.31], "O19": [1.69, 4.62, 3.09], "O20": [1.73, 10.85, 5.32], "O21": [11.64, 9.66, 3.37], "O22": [7.74, 4.56, 10.16], "O23": [7.79, 10.16, 4.8], "O24": [3.38, 1.71, 6.04], "O25": [1.14, 8.69, 1.66], "O26": [3.09, -0.08, 7.99], "O27": [7.16, 10.96, 9.42], "O28": [11.54, 10.78, 1.01], "O29": [11.13, 3.67, 3.34], "O30": [5.88, 9.14, 3.41], "O31": [1.48, 3.14, 5.09], "O32": [8.21, 7.13, 0.59], "O33": [2.55, 6.49, 1.58], "O34": [5.38, 1.32, 9.15], "O35": [4.0, 4.14, 4.92], "O36": [0.9, 0.68, 3.74], "O37": [10.39, 8.42, 1.27], "O38": [9.08, 2.22, 2.79], "O39": [0.43, 2.06, 1.6], "O40": [10.5, 5.2, 9.89], "O41": [5.85, 4.47, 8.34], "O42": [8.43, 3.48, 5.41], "O43": [0.14, 6.98, 8.76], "O44": [8.76, 6.06, 5.4], "O45": [2.18, 11.55, 1.0], "O46": [9.72, 10.61, 9.69], "O47": [0.37, 5.49, 5.24], "O48": [2.37, 10.06, 9.78], "O49": [11.27, 2.87, 10.47], "O50": [2.61, 6.65, 6.09], "O51": [4.87, 4.12, 2.52], "O52": [2.78, 4.05, 7.15], "O53": [8.74, 4.79, 3.16], "O54": [9.83, 7.63, 7.18], "O55": [2.08, 3.88, 0.6], "O56": [8.58, 0.67, 0.89], "O57": [3.46, 8.61, 2.96], "O58": [8.94, 10.24, 7.17], "O59": [8.21, 9.15, 2.38], "O60": [2.93, 8.65, 7.65], "O61": [7.23, 0.16, 3.11], "O62": [4.5, 8.36, 5.51], "O63": [6.49, 4.88, 4.53], "O64": [12.04, 5.45, 0.88], "O65": [10.86, 0.6, 8.24], "O66": [10.53, 2.55, 6.63], "O67": [8.22, 3.13, 7.99], "O68": [8.02, 5.79, 7.86], "O69": [1.38, 7.4, 3.87], "O70": [1.12, 1.52, 7.31], "O71": [4.06, 1.26, -0.15], "O72": [6.72, 2.42, 1.75], "Si73": [2.38, 0.64, 6.76], "Si74": [1.17, 6.89, 5.38], "Si75": [8.08, 4.83, 4.62], "Si76": [5.0, 4.93, 3.92], "Si77": [8.91, 2.57, 6.63], "Si78": [0.38, 11.02, 4.43], "Si79": [1.68, 5.13, 1.58], "Si80": [2.34, -0.01, 11.17], "Si81": [4.96, 5.73, 8.9], "Si82": [11.41, 1.22, 6.86], "Si83": [0.97, 2.71, 0.21], "Si84": [2.16, 7.78, 2.51], "Si85": [0.64, 4.23, 4.26], "Si86": [2.52, 4.12, 8.73], "Si87": [3.27, 9.99, 8.44], "Si88": [11.62, 9.34, 1.76], "Si89": [11.41, 7.98, 7.39], "Si90": [5.91, 3.77, 1.33], "Si91": [10.19, 10.55, 8.15], "Si92": [8.62, 11.03, -0.79], "Si93": [7.47, 4.44, 8.57], "Si94": [5.99, -0.18, 8.91], "Si95": [4.7, 8.15, 3.91], "Si96": [9.28, 6.15, 6.92], "Si97": [3.75, 7.59, 6.74], "Si98": [-0.37, 5.43, 8.9], "Si99": [9.73, 3.69, 2.53], "Si100": [0.83, 0.6, 2.14], "Si101": [4.27, 1.99, 10.14], "Si102": [7.25, 6.03, -0.09], "Si103": [7.87, 10.96, 6.2], "Si104": [8.8, 8.56, 1.0], "Si105": [10.65, 4.21, 11.17], "Si106": [7.23, 10.04, 3.3], "Si107": [2.95, 3.27, 5.77], "Mn108": [7.87, 1.35, 2.16]}}, "gap_in_hse06_ev": 7.45, "gap_in_r2scan_ev": 6.3, "levels": [{"charges": "+1/0", "above_valence_edge_in_hse06_ev": 0.9, "below_conduction_edge_in_hse06_ev": 6.55, "above_valence_edge_in_r2scan_ev": 0.63}, {"charges": "0/−1", "above_valence_edge_in_hse06_ev": 3.01, "below_conduction_edge_in_hse06_ev": 4.44, "above_valence_edge_in_r2scan_ev": 2.73}, {"charges": "−1/−2", "above_valence_edge_in_hse06_ev": 6.05, "below_conduction_edge_in_hse06_ev": 1.4, "above_valence_edge_in_r2scan_ev": 5.46}], "vertical_levels": [{"from_charge": "+1", "to_charge": "0", "above_valence_edge_in_hse06_ev": 2.31, "below_conduction_edge_in_hse06_ev": 5.14}, {"from_charge": "0", "to_charge": "+1", "above_valence_edge_in_hse06_ev": -0.35, "below_conduction_edge_in_hse06_ev": 7.8, "notes_on_hse06": ["Here it lies within the valence band."]}, {"from_charge": "0", "to_charge": "−1", "above_valence_edge_in_hse06_ev": 4.69, "below_conduction_edge_in_hse06_ev": 2.76}, {"from_charge": "−1", "to_charge": "0", "above_valence_edge_in_hse06_ev": 1.63, "below_conduction_edge_in_hse06_ev": 5.82}, {"from_charge": "−1", "to_charge": "−2", "above_valence_edge_in_hse06_ev": 7.75, "below_conduction_edge_in_hse06_ev": -0.3, "notes_on_hse06": ["Here it lies within the conduction band."]}, {"from_charge": "−2", "to_charge": "−1", "above_valence_edge_in_hse06_ev": 4.4, "below_conduction_edge_in_hse06_ev": 3.05}], "u_by_charge_in_hse06_ev": {"0": 2.11, "−1": 3.04}, "states_in_hse06": [{"charge": "+1", "unpaired_electrons": 2, "carriers": "on or beside the defect", "lowest_of_the_charges_tried_at_fermi_levels": "below 0.90 eV", "formation_energy_in_r2scan_ev": 3.92, "correction_included_in_hse06_ev": 0.47, "bonds_of_the_added_Mn": "O at 1.66, O at 1.67, O at 1.68, O at 1.70 Å", "atoms_with_most_spin": [{"atom": "Mn108", "spin": 1.74}], "unpaired_electrons_tried_in_either_method": [0, 2, 4], "starts": {"HSE06": 1, "r²SCAN": 12}, "largest_force_ev_per_angstrom": 0.055, "relaxed_positions_of_atoms_that_moved_over_0.15_angstrom": {"O16": [8.35, 9.62, -0.12], "O27": [7.13, 11.08, 9.53], "O56": [8.8, 0.74, 0.9], "O72": [6.78, 2.46, 1.6]}}, {"charge": "0", "unpaired_electrons": 3, "carriers": "on or beside the defect", "lowest_of_the_charges_tried_at_fermi_levels": "above 0.90 eV and below 3.01 eV", "formation_energy_in_r2scan_ev": 4.55, "bonds_of_the_added_Mn": "O at 1.73, O at 1.74, O at 1.75, O at 1.80 Å", "atoms_with_most_spin": [{"atom": "Mn108", "spin": 2.75}], "unpaired_electrons_tried_in_either_method": [1, 3], "starts": {"HSE06": 1, "r²SCAN": 11}, "largest_force_ev_per_angstrom": 0.05, "relaxed_positions_of_atoms_that_moved_over_0.15_angstrom": {"O10": [4.59, 6.49, 3.83], "O11": [6.69, 5.31, 1.1], "O12": [8.3, 0.98, 6.28], "O16": [8.34, 9.63, -0.01], "O23": [7.77, 9.98, 4.85], "O30": [5.92, 8.9, 3.42], "O32": [8.34, 7.12, 0.39], "O38": [9.24, 2.25, 2.76], "O42": [8.32, 3.38, 5.33], "O56": [8.62, 0.85, 0.77], "O59": [8.29, 8.8, 2.5], "O61": [7.28, -0.18, 3.05], "O67": [8.12, 3.05, 7.91], "O72": [6.79, 2.67, 1.91], "Si77": [8.79, 2.48, 6.55], "Si106": [7.29, 9.76, 3.33]}}, {"charge": "−1", "unpaired_electrons": 4, "carriers": "on or beside the defect", "lowest_of_the_charges_tried_at_fermi_levels": "above 3.01 eV and below 6.05 eV", "formation_energy_in_r2scan_ev": 7.28, "correction_included_in_hse06_ev": 0.37, "bonds_of_the_added_Mn": "O at 1.81, O at 1.82, O at 1.86, O at 1.89 Å", "atoms_with_most_spin": [{"atom": "Mn108", "spin": 3.67}], "unpaired_electrons_tried_in_either_method": [0, 2, 4], "starts": {"HSE06": 1, "r²SCAN": 21}, "largest_force_ev_per_angstrom": 0.014, "relaxed_positions_of_atoms_that_moved_over_0.15_angstrom": {"O3": [9.87, 4.47, 0.94], "O10": [4.5, 6.46, 3.95], "O16": [8.33, 9.35, -0.34], "O27": [7.15, 11.05, 9.6], "O29": [11.14, 3.86, 3.27], "O30": [5.97, 8.74, 3.47], "O35": [4.01, 3.96, 4.91], "O38": [9.19, 2.38, 2.52], "O42": [8.32, 3.4, 5.3], "O44": [8.65, 5.97, 5.48], "O46": [9.68, 10.45, 9.65], "O51": [4.66, 4.32, 2.44], "O56": [8.88, 0.28, 1.12], "O61": [6.85, -0.16, 3.06], "O64": [12.18, 5.57, 0.83], "O72": [6.52, 2.57, 1.99], "Si77": [8.8, 2.51, 6.53], "Si99": [9.73, 3.86, 2.45], "Si105": [10.75, 4.34, 11.17], "Si106": [7.15, 9.84, 3.27]}}, {"charge": "−2", "unpaired_electrons": 5, "carriers": "on or beside the defect", "lowest_of_the_charges_tried_at_fermi_levels": "above 6.05 eV", "formation_energy_in_r2scan_ev": 12.74, "correction_included_in_hse06_ev": 1.6, "bonds_of_the_added_Mn": "O at 1.99, O at 2.00, O at 2.00, O at 2.02 Å", "atoms_with_most_spin": [{"atom": "Mn108", "spin": 4.63}], "unpaired_electrons_tried_in_either_method": [1, 3, 5], "starts": {"HSE06": 1, "r²SCAN": 15}, "largest_force_ev_per_angstrom": 0.017, "relaxed_positions_of_atoms_that_moved_over_0.15_angstrom": {"O5": [5.2, 3.72, -0.17], "O10": [4.37, 6.4, 4.03], "O11": [6.58, 5.39, 1.12], "O12": [8.26, 0.98, 6.24], "O16": [8.28, 9.59, -0.13], "O19": [1.81, 4.71, 3.13], "O20": [1.59, 10.75, 5.42], "O23": [7.68, 9.93, 4.86], "O24": [3.26, 1.57, 6.09], "O26": [2.93, -0.11, 8.1], "O29": [11.22, 3.96, 3.22], "O30": [6.03, 8.49, 3.53], "O32": [8.34, 7.12, 0.41], "O35": [4.08, 3.85, 4.9], "O37": [10.41, 8.53, 1.13], "O38": [9.36, 2.25, 2.97], "O39": [0.57, 2.13, 1.74], "O42": [8.19, 3.45, 5.41], "O45": [2.31, 11.64, 1.14], "O46": [9.7, 10.31, 9.62], "O48": [2.43, 10.09, 9.95], "O50": [2.56, 6.7, 6.22], "O51": [4.66, 4.36, 2.41], "O56": [8.92, 0.75, 0.81], "O59": [8.27, 8.88, 2.47], "O60": [2.94, 8.64, 7.83], "O61": [6.74, -0.37, 3.13], "O62": [4.37, 8.46, 5.58], "O63": [6.41, 4.97, 4.39], "O66": [10.36, 2.47, 6.58], "O67": [8.1, 3.01, 7.96], "O70": [0.97, 1.49, 7.3], "O72": [6.65, 2.75, 1.85], "Si73": [2.23, 0.56, 6.83], "Si77": [8.73, 2.48, 6.55], "Si80": [2.43, 0.05, 11.3], "Si82": [11.26, 1.17, 6.85], "Si90": [5.84, 3.95, 1.33], "Si95": [4.61, 8.0, 4.03], "Si103": [7.77, 10.85, 6.15], "Si106": [7.13, 9.68, 3.33], "Mn108": [7.77, 1.19, 2.38]}}], "notes_on_the_results": {"warnings": ["HSE06 often shares a hole between two O in silica, as at five of our six sites of Al there, where spin resonance finds it on one."]}}